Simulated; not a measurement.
{"formula": "MgHf2O5", "space_group": "Cmcm", "property": "point defect", "of": {"defect": "Pm on Mg's site"}, "method": {"name": "r²SCAN supercell at one k-point, searched from several starting structures in PBEsol, corrected for its size, and set against HSE06's band edges, with the 4f electrons of Pm held in the core, as many as Pm³⁺ has", "program": "VASP 6.6.1, with our DFT code for the band edges and the permittivity, and pydefect 0.10.1 for the correction", "known_error": "This sort of defect wasn't checked systematically, but donors' levels deeper than 0.1 eV were 0.4 eV from measured ones on average, and anion vacancies' 0.6 eV; any level at which the 4f shell of Pm gains or loses an electron is missing, and so is any charge that needs one; formation energies were 0.5 eV off for Schottky and Frenkel pairs, nearly all in halides, and a like calculation of neutral oxygen vacancies was 0.8 eV off."}, "notes": ["Charges from +1 to −3 were calculated, in a supercell of 80 atoms whose images lie 10.3 Å apart. There, at one mean-value k-point, away from Γ, VASP relaxed 20 defect structures with PBEsol, and then, with r²SCAN, the best at each charge that the defect held. A relaxation stops, often at its first step in the second functional, once it is predicted to gain under 4 meV more in the first or 8 meV in the second, and that gain is counted. One that runs out of steps may have up to 50 meV left. The size correction (after Kumagai and Oba) uses a static permittivity of 11.0 to 13.0 by axis.", "The remaining notes are on the crystal's structure and ground state.", "The gap in r²SCAN is typically 20 to 30% too narrow, by our tests."], "caution": "Some of these results are doubtful; see the notes after them.", "structure": {"cell": {"a": 3.953, "b": 10.297, "c": 10.407}, "sites": [["Mg", "4c", 0, 0.1854, 0.25], ["Hf", "8f", 0, 0.1369, 0.5684], ["O", "4c", 0, 0.7717, 0.25], ["O", "8f", 0, 0.0491, 0.1136], ["O", "8f", 0, 0.3063, 0.0672]], "relaxed_in": "r²SCAN", "starting_structure": "a guess, made by putting other elements into another crystal's structure, and relaxing or resizing it with learned potentials"}, "values": {"host_band_gap_eV": 6.45, "stable_charges": null, "transition_levels": [{"charges": "+1/0", "above_valence_band_eV": null, "below_conduction_band_eV": null}, {"charges": "0/-1", "above_valence_band_eV": null, "below_conduction_band_eV": null}, {"charges": "-1/-2", "above_valence_band_eV": 5.83, "below_conduction_band_eV": 0.62}, {"charges": "-2/-3", "above_valence_band_eV": 6.22, "below_conduction_band_eV": 0.24}], "formation_energy_with_fermi_level_at_valence_band_top_eV": {"+1": -3.65, "0": null, "-1": 7.49, "-2": 13.31, "-3": 19.53}, "formation_energy_with_fermi_level_in_mid_gap_eV": -0.42, "growth_for_these_energies": {"favours_the_defect": "most", "chemical_potentials_from_elements_at_0_K_eV": {"Pm": -1.07, "Mg": -0.28}, "in_equilibrium_with": ["the phases into which the crystal would decompose, in its place", "solid HfO₂ from the Materials Project", "solid MgO from the Materials Project", "solid Hf₆O (structure by analogy)", "solid Pm₂Hf₂O₇ (structure by analogy)"]}, "unpaired_electrons_outside_4f_shells": {"+1": 0, "0": 1, "-1": 0, "-2": 1, "-3": 0}}, "ground_state": {"method": "r²SCAN", "program": "our DFT code", "energy_above_hull_meV_per_atom": 42, "magnetic_order": "none"}, "notes_on_the_results": {"notes": ["Aligned by the mean electrostatic potential, HSE06's valence-band top lies 0.73 eV below r²SCAN's, and its conduction-band bottom 0.25 eV above r²SCAN's, whose gap is 5.47 eV with the supercell's settings. These values leave out spin–orbit coupling, which hardly changes the ground state's gap. Unless it is said below, a deep level stays put while those edges move, so its depth changes by that edge's shift.", "The charges' crossing (+1/−1) lies 5.57 eV above the valence-band top.", "At a charge of +1, it has 6 O at 2.18 to 2.38 Å, where Mg had 6 O at 2.00 to 2.27 Å. At a charge of −1, it has 6 O at 2.19 to 2.50 Å, where Mg had 6 O at 2.00 to 2.27 Å, and lies 0.3 Å off the site, and 2 O atoms have moved 0.7 to 0.8 Å off their sites. At a charge of −2, with one unpaired electron and 73% of the atoms' spin on two Hf and one Pm, it has 6 O at 2.21 to 2.57 Å, where Mg had 6 O at 2.00 to 2.27 Å, and lies 0.4 Å off the site, and one O atom has moved 1.0 Å off its site. At a charge of −3, it has 6 O at 2.22 to 2.62 Å, where Mg had 6 O at 2.00 to 2.27 Å, and lies 0.4 Å off the site, and one O atom has moved 1.1 Å off its site. At a charge of 0 the defect has the localised electron. 39% of its orbital is on one Pm, with 42% in all on four Hf nearby. The Pm's 6 bonds to O, of 2.18 to 2.38 Å, lengthen by between 0.04 and 0.07 Å.", "These energies put the crystal 42 meV per atom above its competing phases of other formulas, so it is taken as level with them, which narrows the chemical potentials' range or fixes them.", "The following capture's numbers are only for information, and aren't settled, since the energy of one of its two charges isn't. At a charge of 0 the defect can capture a hole from the valence-band top, which frees 5.32 eV. The atoms then move, by 2.1 amu^½ Å in mass-weighted distance, and give 0.92 eV to phonons, so the emission peaks at 4.39 eV. Of that relaxation, 0.37 eV is the correction for the cell's size, mostly for the ions' polarisation beyond it. The motion and its forces are only those within the cell. By the forces that set off that motion, the phonons' mean energy is 62 meV, and so the Huang–Rhys factor is 15. That makes the band 0.56 eV wide at half its height in the cold, and 0.62 eV at 300 K. The two states' parabolas cross 5.2 eV up, which is the classical barrier to capture without light. Any error in HSE06's gap passes into these energies.", "The 4f electrons of Pm are held in the core, so any band edge, level or trapping that they would bring is left out. That near the conduction-band bottom, and at so high a charge, (−2/−3) may not lie in the gap at all, given the error of the correction for the cell's size.", "At a charge of 0 the electron settles deeply on Pm, whose empty d levels r²SCAN may put far too low, so that charge's energy and levels aren't settled.", "These numbers aren't settled, and are only for information. The charges that came out stable are +1, 0, −1, −2 and −3. With the Fermi level at the valence-band top, the formation energy came out at 1.67 eV at a charge of 0. A localised carrier's energy is from an orbital of the distorted cell without it, and moves with its band edge from r²SCAN to HSE06. Counted from the valence-band top, the runs put the level (+1/0) at 5.32 eV and the level (0/−1) at 5.82 eV.", "O₂ is taken as no richer than at 1000 K and 1 bar, and all else is at 0 K. With the Fermi level less than 3.65 eV above the valence-band top its energy is below zero, so it would form until it had pushed the Fermi level back.", "The level (−2/−3) lies inside r²SCAN's own conduction band, and would leave the gap if it moved with that edge to HSE06's. By this method, the last electron at a charge of −3 is bound hardly more deeply, if at all, than one that traps itself in the perfect crystal, which gains 0.32 eV with its self-interaction avoided. So it may belong or pass to the host, and that charge may not be stable. Only the nearest neighbours are listed, so longer bonds may be left out. HSE06 often makes so wide a gap too narrow, by a few tenths of an eV or, in the widest, by over 2 eV, so levels may lie further from one edge or both than is given, and one just inside the true gap may be missed. The edges' error also passes into the formation energies of charged states, and of those with a shallow or localised carrier."]}, "run_times": {"this_property": ["Our DFT code, r²SCAN single point (16 atoms, 48 k-points): 11 s on 4 vCPUs (AMD EPYC).", "Our DFT code, HSE06 single point with band energies (16 atoms, 24 k-points, bands at 2 k-points): 48 s on 16 vCPUs (AMD EPYC).", "Our DFT code, r²SCAN single point with band energies (16 atoms, 96 k-points, bands at 4 k-points): 11 s on 4 vCPUs (AMD EPYC).", "Our DFT code, r²SCAN DFPT Γ-point phonons, permittivity and Born charges with their ground state (16 atoms, 48 k-points, further k-points of its own for the field's response): 34 s on 16 vCPUs (AMD EPYC).", "pydefect, finite-size charge corrections, 27 runs: 2 to 6 s each on 4 vCPUs (AMD EPYC), summing to 84 s.", "Its runs, timed or not, include those on the perfect crystal, and any on an element, but not those behind its hull of competing phases."]}}